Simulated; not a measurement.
{"material": "amorphous SiO₂/largely crystalline HfO₂ with an oxide layer of Ba", "family": "dipole layers between amorphous silica and largely crystalline hafnia", "design": {"dopant": "Ba", "codopant": null, "share": 50}, "added_cations_1e14_per_cm2": {"Ba": 7.26}, "method": "Learned potentials made this structure. NEP89 quenched the two films, and PET-MAD relaxed them, and then, with every mass set to 25 u, melted the middle of the stack at 5000 K, held it at 3200 K for 4.5 ps, cooled it to 1400 K in 9 ps and then to 100 K, and relaxed it. r²SCAN at 500 eV (PAW, Γ point, dipole correction) then relaxed it for up to 12 steps, towards 0.12 eV/Å. Atoms tagged 0 stayed where the potentials put them, and those tagged 2 moved as one body. The undoped stacks' and crystalline oxides' values were calculated beforehand in the DFT code, with the same PAW files. A threshold shift is the vacuum step of a blank, which is the same stack with a layer of HfO₂, less this stack's.", "check_against_measurements": "This method missed its check: for six elements, differences between mean shifts were 0.32 V off, where 0.25 was allowed and predicting no change gives 0.44. That supports a large change's direction, and not its size. The other quantities are unchecked. No measured shift was compared for Ba.", "limits": "There is no silicon channel, gate metal or fixed charge, and the layer was put at the interface by hand. The potentials have no explicit long-range electrostatics. PET-MAD's energies favour large dipoles more than r²SCAN's do, so it probably exaggerates differences between layers. The slab's free faces can set its gap. The melt's height is fixed by an assumed volume for each oxide, which the added thickness mostly repeats.", "note": "This is one small glass. Its step scatters from glass to glass by 0.6 to 1.2 V, depending on the layer, so only the mean of many is a prediction. A state's shares are as the DFT code divides it among the atoms, and another division would give other shares.", "zero_of_the_shifts": "The blank only adds HfO₂ to HfO₂, which should shift nothing, yet its vacuum step lies 0.26 ± 0.05 V from that of the stack with no layer, for an unknown cause. So the zero of these shifts is unsure by about that much, and those from the blank were mostly more negative than the measured ones.", "threshold_shift_of_all_cells_V": {"mean": -1.329, "standard_error": 0.079, "cells": 126, "mean_from_the_stack_with_no_layer": -1.066}, "r2SCAN": {"vacuum_step_hafnia_less_silica_eV": 0.412, "slab_gap_eV": 3.651, "highest_filled_state_shares": {"O": 0.95, "Si": 0.0, "Hf": 0.04, "Ba": 0.01}, "lowest_empty_state_shares": {"O": 0.69, "Si": 0.26, "Hf": 0.0, "Ba": 0.04}, "threshold_shift_V": -1.873, "largest_force_left_eV_per_angstrom": 0.083, "dopants": {"Ba": {"effective_coordination_number": 5.35, "oxygen_bond_angstrom": 2.695, "share_of_its_oxygens_on_Si": 0.45, "share_of_its_oxygens_on_Hf": 0.58}}, "Si_O_Si_bridges": 45, "oxygens_on_one_Si": 7, "O_O_bonds": 0}, "structure_from_the_learned_potentials": {"cell_angstrom": [10.5, 10.5, 30.0], "elements": "O Si O O O O O O O O O O O Si Si Si O O Si Si O O O O Si Si O Si Si O Si O Si O O O O Si O Si Si O O O Si O O O O O Si O O O O O O O Si O Si O Si O O Si Si Si Si O O O Hf O O Hf Hf O O O O O O O O O O O O Hf O O O Hf O Hf O O O O O O Hf O Hf O O Hf Hf Hf O O Hf O O O Hf Hf O O O O Hf O Hf Hf O Hf O Hf O Hf O O Hf Hf O O O Hf O O O Hf Ba O Ba Ba Ba O Ba Ba O O O O O O Ba Ba", "tags": "0110011100010000110011011111000110010011100000101001011000011110001100111112112222211121222111121121222111221121222211221121212211222112221112121111111111111111", "positions_angstrom": [[9.02, 7.674, 6.216], [6.695, 0.074, 11.932], [3.25, 7.237, 11.004], [6.569, 7.898, 8.825], [5.704, 0.952, 7.867], [0.482, 9.047, 12.368], [7.448, 6.43, 12.985], [2.49, 1.488, 10.188], [7.184, 9.766, 6.278], [5.627, 4.313, 5.649], [6.888, 3.154, 7.534], [0.16, 1.201, 11.673], [9.786, 10.264, 6.175], [10.114, 6.482, 6.554], [3.222, 9.884, 6.496], [6.782, 3.162, 5.906], [7.624, 9.973, 13.07], [4.303, 0.18, 14.767], [4.653, 4.762, 6.915], [9.652, 3.538, 6.19], [5.873, 6.204, 10.625], [0.695, 7.118, 10.625], [3.261, 10.345, 8.048], [5.892, 2.648, 9.911], [6.222, 5.838, 12.175], [2.102, 6.587, 10.028], [1.376, 9.603, 9.966], [1.046, 8.446, 13.777], [9.175, 4.836, 8.812], [6.327, 1.685, 5.415], [5.993, 0.391, 6.343], [7.046, 10.003, 10.39], [0.283, 8.691, 10.81], [0.166, 2.249, 6.048], [3.303, 5.57, 6.491], [1.785, 3.117, 12.086], [5.41, 5.811, 7.881], [2.508, 6.942, 6.908], [2.621, 7.886, 13.56], [5.608, 2.889, 11.624], [7.816, 8.818, 9.587], [2.224, 7.022, 8.5], [3.272, 8.268, 6.415], [9.987, 6.098, 8.146], [8.67, 9.215, 6.706], [1.891, 0.118, 5.874], [9.14, 8.567, 10.562], [4.352, 3.371, 7.752], [4.78, 2.195, 12.94], [10.084, 5.055, 5.743], [0.534, 0.724, 6.578], [9.63, 4.203, 10.197], [1.067, 7.062, 6.196], [2.639, 0.684, 12.714], [6.418, 4.199, 12.294], [8.748, 9.251, 8.328], [8.274, 3.358, 5.334], [9.363, 3.619, 7.773], [5.638, 2.512, 8.34], [4.239, 3.825, 11.199], [4.198, 0.69, 13.27], [4.894, 6.517, 12.999], [2.764, 4.262, 11.529], [4.597, 10.316, 5.775], [0.81, 0.624, 8.207], [6.348, 6.304, 9.081], [1.713, 1.534, 11.692], [3.341, 6.822, 12.579], [2.168, 0.381, 9.097], [7.698, 5.417, 9.076], [5.124, 10.226, 12.26], [2.146, 4.978, 10.193], [0.738, 7.664, 19.322], [5.974, 8.49, 18.839], [7.352, 9.051, 21.073], [2.007, 0.836, 24.233], [2.209, 10.382, 20.472], [0.03, 5.974, 20.33], [3.756, 7.234, 24.665], [3.756, 10.041, 24.606], [7.255, 10.043, 24.613], [7.258, 1.985, 24.664], [3.757, 4.792, 24.611], [6.494, 0.949, 19.791], [7.209, 3.422, 20.933], [8.306, 8.1, 16.307], [8.997, 4.839, 22.657], [0.085, 7.178, 14.135], [9.006, 7.56, 22.85], [9.006, 0.838, 24.236], [5.505, 10.087, 22.652], [7.606, 6.039, 19.555], [9.144, 3.636, 18.81], [5.573, 9.734, 20.385], [2.507, 6.348, 19.556], [2.007, 6.086, 24.238], [9.13, 3.376, 14.551], [5.872, 6.481, 16.782], [8.996, 10.087, 22.652], [0.494, 5.04, 15.861], [7.255, 4.794, 24.619], [5.506, 4.838, 22.656], [5.508, 0.837, 24.237], [9.325, 8.448, 19.021], [8.87, 4.814, 20.462], [3.867, 8.769, 21.031], [3.756, 1.982, 24.663], [0.258, 3.423, 23.138], [9.942, 6.86, 16.043], [1.78, 4.741, 20.474], [2.004, 4.834, 22.655], [9.003, 0.946, 19.041], [3.759, 8.672, 23.135], [2.007, 2.308, 22.846], [5.507, 7.559, 22.852], [2.004, 10.083, 22.65], [9.647, 3.653, 16.427], [0.363, 2.147, 19.133], [0.254, 10.042, 24.603], [0.258, 7.234, 24.663], [4.093, 0.823, 20.591], [0.836, 7.295, 17.322], [0.257, 8.671, 23.134], [0.38, 8.785, 21.043], [7.257, 3.428, 23.14], [7.306, 7.239, 17.882], [7.258, 7.236, 24.666], [3.758, 3.423, 23.137], [8.576, 5.526, 16.758], [9.194, 9.905, 20.4], [0.258, 1.983, 24.662], [9.005, 6.088, 24.241], [5.509, 2.31, 22.852], [1.542, 3.865, 18.754], [7.566, 2.34, 18.634], [5.508, 6.087, 24.241], [9.007, 2.311, 22.849], [0.256, 4.792, 24.609], [7.742, 2.566, 16.725], [5.217, 2.497, 20.442], [3.687, 3.756, 20.97], [2.007, 7.557, 22.848], [0.164, 3.478, 20.989], [7.256, 8.677, 23.138], [5.068, 6.263, 20.391], [2.053, 9.136, 18.947], [8.952, 1.74, 9.892], [6.564, 4.343, 15.353], [9.522, 0.786, 14.154], [2.578, 5.386, 12.725], [2.654, 5.412, 17.083], [2.369, 0.068, 16.726], [0.912, 9.551, 14.907], [5.648, 3.224, 18.696], [2.118, 1.257, 18.965], [0.216, 2.066, 17.012], [6.923, 1.7, 11.823], [0.341, 0.733, 20.676], [6.209, 8.45, 14.651], [9.854, 5.034, 12.674]]}, "structure_after_r2SCAN": {"cell_angstrom": [10.5, 10.5, 30.0], "elements": "O Si O O O O O O O O O O O Si Si Si O O Si Si O O O O Si Si O Si Si O Si O Si O O O O Si O Si Si O O O Si O O O O O Si O O O O O O O Si O Si O Si O O Si Si Si Si O O O Hf O O Hf Hf O O O O O O O O O O O O Hf O O O Hf O Hf O O O O O O Hf O Hf O O Hf Hf Hf O O Hf O O O Hf Hf O O O O Hf O Hf Hf O Hf O Hf O Hf O O Hf Hf O O O Hf O O O Hf Ba O Ba Ba Ba O Ba Ba O O O O O O Ba Ba", "tags": "0110011100010000110011011111000110010011100000101001011000011110001100111112112222211121222111121121222111221121222211221121212211222112221112121111111111111111", "positions_angstrom": [[9.02, 7.674, 6.216], [6.679, 0.06, 11.868], [3.287, 7.203, 10.944], [6.569, 7.898, 8.825], [5.704, 0.952, 7.867], [0.553, 9.08, 12.28], [7.523, 6.382, 12.899], [2.498, 1.451, 10.214], [7.184, 9.766, 6.278], [5.627, 4.313, 5.649], [6.888, 3.154, 7.534], [0.152, 1.19, 11.667], [9.786, 10.264, 6.175], [10.114, 6.482, 6.554], [3.222, 9.884, 6.496], [6.782, 3.162, 5.906], [7.567, 9.911, 13.0], [4.482, 0.061, 14.604], [4.653, 4.762, 6.915], [9.652, 3.538, 6.19], [5.861, 6.165, 10.606], [0.706, 7.088, 10.604], [3.261, 10.345, 8.048], [5.923, 2.622, 9.895], [6.268, 5.802, 12.144], [2.11, 6.556, 10.015], [1.38, 9.564, 9.895], [1.101, 8.38, 13.632], [9.175, 4.836, 8.812], [6.327, 1.685, 5.415], [5.993, 0.391, 6.343], [7.082, 10.024, 10.334], [0.292, 8.664, 10.754], [0.166, 2.249, 6.048], [3.303, 5.57, 6.491], [1.816, 3.093, 12.073], [5.41, 5.811, 7.881], [2.508, 6.942, 6.908], [2.701, 7.888, 13.47], [5.608, 2.86, 11.596], [7.825, 8.805, 9.579], [2.224, 7.022, 8.5], [3.272, 8.268, 6.415], [9.987, 6.098, 8.146], [8.67, 9.215, 6.706], [1.891, 0.118, 5.874], [9.145, 8.521, 10.539], [4.352, 3.371, 7.752], [4.748, 2.165, 12.878], [10.084, 5.055, 5.743], [0.534, 0.724, 6.578], [9.641, 4.181, 10.172], [1.067, 7.062, 6.196], [2.624, 0.644, 12.739], [6.396, 4.165, 12.277], [8.748, 9.251, 8.328], [8.274, 3.358, 5.334], [9.363, 3.619, 7.773], [5.638, 2.512, 8.34], [4.246, 3.776, 11.106], [4.227, 0.632, 13.152], [4.952, 6.501, 12.962], [2.79, 4.224, 11.483], [4.597, 10.316, 5.775], [0.81, 0.624, 8.207], [6.348, 6.304, 9.081], [1.699, 1.504, 11.716], [3.412, 6.799, 12.517], [2.168, 0.381, 9.097], [7.698, 5.417, 9.076], [5.078, 10.243, 12.035], [2.142, 4.946, 10.162], [1.115, 7.455, 18.935], [6.299, 8.367, 18.429], [7.696, 8.834, 20.652], [2.359, 0.64, 23.813], [2.55, 10.198, 20.083], [0.38, 5.768, 19.918], [4.108, 7.039, 24.245], [4.108, 9.846, 24.186], [7.607, 9.848, 24.193], [7.61, 1.789, 24.244], [4.109, 4.596, 24.191], [6.842, 0.762, 19.448], [7.574, 3.22, 20.501], [8.54, 7.97, 15.988], [9.349, 4.643, 22.237], [0.203, 7.051, 13.827], [9.358, 7.364, 22.429], [9.358, 0.642, 23.816], [5.857, 9.891, 22.232], [7.929, 5.871, 19.251], [9.47, 3.449, 18.408], [5.908, 9.562, 20.008], [2.854, 6.142, 19.126], [2.359, 5.891, 23.818], [9.25, 3.24, 14.338], [6.144, 6.263, 16.561], [9.348, 9.892, 22.231], [0.713, 4.912, 15.434], [7.607, 4.598, 24.199], [5.858, 4.642, 22.236], [5.86, 0.641, 23.817], [9.67, 8.212, 18.605], [9.215, 4.631, 20.078], [4.201, 8.576, 20.613], [4.108, 1.787, 24.243], [0.61, 3.227, 22.717], [10.195, 6.753, 15.764], [2.122, 4.536, 20.044], [2.356, 4.638, 22.235], [9.347, 0.719, 18.638], [4.111, 8.476, 22.714], [2.36, 2.112, 22.426], [5.859, 7.364, 22.432], [2.356, 9.887, 22.23], [9.944, 3.544, 16.154], [0.675, 1.953, 18.772], [0.606, 9.846, 24.183], [0.61, 7.039, 24.243], [4.432, 0.64, 20.189], [1.189, 7.073, 16.954], [0.609, 8.476, 22.713], [0.721, 8.578, 20.627], [7.609, 3.232, 22.72], [7.636, 7.064, 17.589], [7.61, 7.04, 24.246], [4.11, 3.228, 22.717], [8.871, 5.4, 16.522], [9.532, 9.673, 19.993], [0.61, 1.787, 24.242], [9.357, 5.893, 23.82], [5.861, 2.114, 22.431], [1.835, 3.698, 18.309], [7.906, 2.116, 18.31], [5.86, 5.892, 23.821], [9.359, 2.116, 22.429], [0.608, 4.597, 24.188], [8.068, 2.246, 16.395], [5.543, 2.314, 20.036], [4.018, 3.577, 20.531], [2.359, 7.361, 22.428], [0.516, 3.269, 20.566], [7.608, 8.481, 22.717], [5.372, 6.089, 19.983], [2.38, 8.97, 18.548], [8.945, 1.729, 9.943], [6.754, 4.099, 15.235], [9.438, 0.6, 14.385], [2.668, 5.356, 12.674], [2.948, 5.222, 16.641], [2.56, -0.046, 16.397], [0.872, 9.338, 14.866], [5.978, 2.997, 18.267], [2.452, 1.121, 18.616], [0.508, 1.902, 16.614], [6.917, 1.684, 11.812], [0.666, 0.524, 20.278], [6.324, 8.311, 14.594], [9.978, 4.886, 12.61]]}, "run_times": ["melt and quench of 2 cells with the learned potential PET-MAD, 64 runs (160 atoms): 2,282 to 7,462 s each on 4 vCPUs (AMD EPYC, Intel Xeon).", "r²SCAN relaxation, 126 runs (160 atoms): 100 to 864 s each on 16 vCPUs (AMD EPYC, Intel Xeon).", "HSE06 single point, 4 runs (160 atoms): 441 to 710 s each on 16 vCPUs (AMD EPYC, Intel Xeon)."]}